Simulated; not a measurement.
{"formula": "Fr2TlBiI6", "space_group": "Fm-3m", "property": "band gap under pressure", "method": {"name": "r²SCAN+rVV10, from cells of slightly less and more volume with the shape and atoms relaxed, at 0 K", "program": "dft", "known_error": "In our tests of r²SCAN on nine mostly stiff crystals without moments, the gap's dE/d ln V was on average 1.0 eV from the measured one and its dE/dP 7 meV per GPa, though a soft crystal's error per GPa can be many times that."}, "notes": ["The remaining notes are on the crystal's structure and ground state.", "Nearly all the compounds of Fr from which the hull is built are copies of like elements' compounds, so a missing competing phase is likelier than usual.", "The ground state's two gaps alone don't show whether spin–orbit coupling has inverted the bands.", "Without spin–orbit coupling, the gap in r²SCAN+rVV10 of a compound of Pb, Bi or Po can be far wider than the real one, as it is in PbTe and Bi₂Te₃.", "With spin–orbit coupling a gap in r²SCAN+rVV10 is usually too narrow, unless the bands are inverted, so it needn't be nearer the real one than the gap without."], "caution": "Some of these results are doubtful; see the notes after them.", "structure": {"cell": {"a": 12.564}, "sites": [["Fr", "8c", 0.25, 0.25, 0.25], ["Tl", "4a", 0, 0, 0], ["Bi", "4b", 0.5, 0.5, 0.5], ["I", "24e", 0.2572, 0, 0]], "relaxed_in": "r²SCAN+rVV10", "starting_structure": "a guess, made by putting other elements into another crystal's structure, with its cell estimated from like compounds, by learned potentials and a fit to DFT's volumes"}, "values": {"gap_slope_with_pressure_meV_per_GPa": -325, "gap_slope_with_log_volume_eV": 5.07, "least_direct_gap_slope_with_log_volume_eV": 5.07, "hydrostatic_bulk_modulus_GPa": 15.6}, "ground_state": {"method": "r²SCAN+rVV10", "program": "dft", "energy_above_hull_meV_per_atom": 38, "band_gap_eV": 1.33, "band_gap_with_spin_orbit_eV": 0.08, "magnetic_order": "none"}, "notes_on_the_results": {"notes": ["With 2% less and more volume (steps of 0.02 in ln V), and the shape and atoms relaxed, the pressure changes by +0.33 and −0.29 GPa, which is a bulk modulus of 15.6 GPa.", "The r²SCAN+rVV10 gap changes by −103 meV when squeezed and by +100 meV when stretched, so dE/d ln V is 5.07 eV and dE/dP is −325.2 meV per GPa.", "The gap stays direct, so the least direct gap has nearly the same slope.", "Spin–orbit coupling more than halves the gap in r²SCAN+rVV10, so these values, which leave it out, may be far off."]}, "run_times": {"this_property": ["r²SCAN+rVV10 relaxation in a fixed cell, 3 runs (10 atoms, 5×5×5 k-mesh): from 20 s (3 steps) to 31 s (2 steps) on 16 vCPUs, summing to 78 s.", "r²SCAN+rVV10 single point with band energies, 3 runs (10 atoms, 3×3×3 k-mesh, bands at 8 k-points): 14 s each on 4 vCPUs (AMD EPYC), summing to 42 s.", "Together these used 24 vCPU-minutes."]}}